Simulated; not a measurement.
{"formula": "KTaO3", "space_group": "Pm-3m", "property": "relaxed structure and ground state", "method": {"name": "r²SCAN+rVV10", "program": "dft", "spin_orbit_shift_from": {"band gap": "r²SCAN+rVV10+SOC", "formation energy": "r²SCAN+rVV10+SOC"}, "in_general": "The crystal is relaxed with density functional theory in a plane-wave PAW code, using r²SCAN+rVV10, with spin. That is r²SCAN, a meta-GGA functional, with the nonlocal rVV10 term for dispersion forces. DFT starts from a learned potential's guess (PET-MAD or PET-OMat) where that lies near the starting structure, and from the starting structure too where the guess goes far. A few collinear magnetic orders are tried wherever a moment survives, and the relaxation keeps the starting symmetry unless such an order lowers it. All this is at 0 K, for perfectly ordered crystals, without zero-point energy, spin–orbit coupling or a Hubbard U."}, "values": {"volume_Å3_per_atom": 12.62, "density_g_per_cm3": 7.05, "formation_energy_eV_per_atom": -2.984, "cohesive_energy_eV_per_atom": 6.55, "band_gap_eV": 2.63, "least_direct_gap_eV": 3.27, "formation_energy_with_spin_orbit_eV_per_atom": -2.98, "band_gap_with_spin_orbit_eV": 2.48, "magnetic_order": "none"}, "structure": {"cell": {"a": 3.981}, "sites": [["K", "1a", 0, 0, 0], ["Ta", "1b", 0.5, 0.5, 0.5], ["O", "3c", 0, 0.5, 0.5]], "relaxed_in": "r²SCAN+rVV10", "starting_structure": "a measured one from the Crystallography Open Database", "before_relaxation": {"space_group": "Pm-3m", "cell": {"a": 3.988}, "sites": [["K", "1a", 0, 0, 0], ["Ta", "1b", 0.5, 0.5, 0.5], ["O", "3c", 0, 0.5, 0.5]]}}, "measured": ["Measured at 298 K: a = 3.988 Å (Zhurova et al., Acta Crystallographica B, 2000; COD 2102087). The relaxed volume is 0.5% smaller."], "notes_on_the_results": {"notes": ["Relaxed KTaO₃: space group Pm-3m, 5 atoms in the primitive cell, 12.62 Å³ per atom, 7.05 g/cm³", "Neighbours: K has 12 O at 2.82 Å [KO₁₂ cuboctahedron]. Ta has 6 O at 1.99 Å [TaO₆ octahedron]. O has 2 Ta at 1.99 Å (180° apart) and 4 K at 2.82 Å. The shortest K–Ta distance is 3.45 Å, K–K 3.98 Å and Ta–Ta 3.98 Å.", "Formation energy: −2.984 eV per atom, from bcc K (space group Im-3m), bcc Ta (space group Im-3m) and O₂ molecules.", "Magnetism: no moments survive from a start with parallel spins.", "Band gap (r²SCAN+rVV10): 2.63 eV, indirect, from R to Γ. The least direct gap is 3.27 eV, at Γ.", "Band gap in r²SCAN+rVV10, with spin–orbit coupling: 2.48 eV, against 2.63 eV without it. With it the least direct gap is 3.06 eV.", "In r²SCAN+rVV10 the coupling raises the formation energy by 0.004 eV per atom, to −2.980."]}, "run_times": {"this_calculation": ["r²SCAN+rVV10 single point, 3 runs (5 atoms): from 2 s (686 k-points) to 7 s (128 k-points, spin-polarised) on 4 vCPUs, summing to 12 s.", "r²SCAN+rVV10 relaxation (5 atoms, 128 k-points, 4 steps): 6 s on 4 vCPUs (AMD EPYC).", "r²SCAN+rVV10 single point with band energies, 2 runs (5 atoms, 128 k-points): 6 s (bands at 4 k-points) and 8 s (bands at 44 k-points) on 4 vCPUs (Intel Xeon).", "r²SCAN+rVV10+SOC single point with band energies (5 atoms, 5×5×5 k-mesh, bands at 8 k-points): 10 s on 4 vCPUs (Intel Xeon).", "r²SCAN+rVV10+SOC single point with band energies (5 atoms, 5×5×5 k-mesh, with a search for the band edges over many further k-points): 15 s on 16 vCPUs (AMD EPYC).", "Together these used 6.8 vCPU-minutes."]}}